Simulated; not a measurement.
{"formula": "Lu6Ni2Ga", "space_group": "Immm", "property": "relaxed structure and formation energy", "method": {"name": "r²SCAN", "program": "dft", "known_error": "On alloys and other crystals with few anions or none in our tests, it missed measured formation enthalpies by 0.05 eV per atom and volumes by 1.5% on average. Its competing phases and elements may have used any of our builds. Put on one zero, their energies agreed within 0.13 meV per atom in nine of ten, but about one magnetic run in fifty ended in another state."}, "notes": ["A learned potential took the relaxation's first steps, and DFT finished it. No distortion of lower symmetry was looked for, except any that an order of spins or orbitals brings, so the crystal may be unstable against one.", "The hull is built from a list of measured and predicted phases of these elements, in the same method. Most of those were relaxed by a learned potential and then loosely by DFT, which in a few left the potential's cell as it was.", "In our tests the cohesive energies of 22 transition metals missed by 0.4 eV per atom on average, and a compound carries its elements' errors in proportion.", "The states at the Fermi level are averaged over about 0.1 eV.", "A label such as Lu1 counts that element's sites, in the structure's order.", "The formation energy is relative to hcp Lu (ferromagnetic in r²SCAN, unlike the real metal; the moments lower that metal by about 25 meV per Lu atom), ferromagnetic fcc Ni and α-Ga.", "Our list of phases has no other structure of this formula, so none was compared."], "values": {"formation_energy_eV_per_atom": -0.396, "energy_above_hull_meV_per_atom": 0, "cohesive_energy_eV_per_atom": 4.63, "band_gap_eV": 0.0, "states_at_fermi_level_per_eV_per_atom": 0.7, "unenhanced_sommerfeld_coefficient_mJ_per_K2_per_mol_of_atoms": 1.64, "density_g_per_cm3": 10.2, "volume_Å3_per_atom": 22.37, "magnetic_order": "none", "dimensions_of_bonding": 3, "is_polar": false, "nearest_neighbours_Å": {"Ni–Ni": 2.33, "Lu–Ni": 2.66, "Lu–Ga": 2.92}, "neighbours": {"Lu1": "2 Ni at 2.68 and 3.10 Å, 2 Ga at 2.92 and 3.12 Å and 8 Lu at 3.37 to 3.43 Å", "Lu2": "3 Ni (1 at 2.66 and 2 at 2.81 Å), 1 Ga at 3.22 Å and 10 Lu at 3.33 to 3.57 Å", "Lu3": "3 Ni (2 at 2.84 and 1 at 3.00 Å), 2 Ga at 3.05 and 3.55 Å and 9 Lu at 3.34 to 3.56 Å", "Ni1": "8 Lu (2 at 2.68, 4 at 2.81 and 2 at 3.00 Å), 1 Ni at 2.77 Å and 1 Ga at 3.24 Å", "Ni2": "1 Ni at 2.33 Å and 8 Lu (2 at 2.66, 4 at 2.84 and 2 at 3.10 Å)", "Ga1": "12 Lu (4 at 3.12, 4 at 3.22 and 4 at 3.55 Å) [icosahedron]", "Ga2": "8 Lu (4 at 2.92 and 4 at 3.05 Å) and 2 Ni at 3.24 Å"}, "lowest_mixture_of_other_formulas": [{"formula": "Lu8NiGa3", "space_group": "P6_3mc", "share_of_atoms": 0.444, "formation_energy_eV_per_atom": -0.472, "structure_is_from": "our own calculations"}, {"formula": "Lu3Ni2", "space_group": "C2/m", "share_of_atoms": 0.309, "formation_energy_eV_per_atom": -0.371, "structure_is_by_analogy": true}, {"formula": "Lu3Ni", "space_group": "Pnma", "share_of_atoms": 0.247, "formation_energy_eV_per_atom": -0.245, "structure_is_by_analogy": true}], "energy_above_that_mixture_meV_per_atom": -11}, "structure": {"cell": {"a": 9.072, "b": 9.244, "c": 9.605}, "sites": [["Lu", "8l", 0, 0.3018, 0.2372], ["Lu", "8m", 0.1966, 0, 0.1735], ["Lu", "8n", 0.2815, 0.3191, 0], ["Ni", "4g", 0, 0.1497, 0], ["Ni", "4i", 0, 0, 0.3787], ["Ga", "2b", 0, 0.5, 0.5], ["Ga", "2d", 0.5, 0, 0.5]], "relaxed_in": "r²SCAN", "before_relaxation": {"source": "a calculated one from the Materials Project", "space_group": "Immm", "cell": {"a": 9.048, "b": 9.265, "c": 9.597}, "sites": [["Lu", "8l", 0, 0.3014, 0.2356], ["Lu", "8m", 0.1958, 0, 0.1726], ["Lu", "8n", 0.2832, 0.3197, 0], ["Ni", "4g", 0, 0.15, 0], ["Ni", "4i", 0, 0, 0.3774], ["Ga", "2b", 0, 0.5, 0.5], ["Ga", "2d", 0.5, 0, 0.5]]}}, "notes_on_the_results": {"notes": ["The relaxed crystal is itself among the listed phases, one from the Materials Project, and the Materials Project or the COD lists a sample in its space group.", "No lower state came from starting with parallel spins."]}, "run_times": {"relaxation_and_ground_state": ["r²SCAN single point, 5 runs (18 atoms): from 36 s (3×3×3 k-mesh, spin-polarised) to 1.8 min (96 k-points, spin-polarised, light settings) on 4 vCPUs (Intel Xeon), summing to 5.2 min.", "r²SCAN relaxation (18 atoms, 96 k-points, 6 steps): 22 s on 16 vCPUs (AMD EPYC).", "r²SCAN single point with band energies (18 atoms, 108 k-points, bands at 107 k-points): 2.1 min on 4 vCPUs (Intel Xeon 6975P-C).", "Together these used 35 vCPU-minutes."]}}